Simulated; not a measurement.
{"formula": "Sc3Nb2WC6", "space_group": "C2/m", "property": "relaxed structure and formation energy", "method": {"name": "r²SCAN", "program": "dft", "known_error": "On alloys and other crystals with few anions or none in our tests, it missed measured formation enthalpies by 0.05 eV per atom and volumes by 1.5% on average. Its competing phases and elements may have used any of our builds. Put on one zero, their energies agreed within 0.13 meV per atom in nine of ten, but about one magnetic run in fifty ended in another state."}, "notes": ["A learned potential took the relaxation's first steps, and DFT finished it. No distortion of lower symmetry was looked for, except any that an order of spins or orbitals brings, so the crystal may be unstable against one.", "The values with spin–orbit coupling rest on a further run, with no atom moved. All the others leave it out.", "The hull is built from a list of measured and predicted phases of these elements, in the same method. Most of those were relaxed by a learned potential and then loosely by DFT, which in a few left the potential's cell as it was.", "In our tests the cohesive energies of 22 transition metals missed by 0.4 eV per atom on average, and a compound carries its elements' errors in proportion.", "The states at the Fermi level are averaged over about 0.1 eV.", "A label such as Sc1 counts that element's sites, in the structure's order.", "Our list of phases has no other structure of this formula, so none was compared."], "values": {"formation_energy_eV_per_atom": -0.669, "energy_above_hull_meV_per_atom": 0, "cohesive_energy_eV_per_atom": 7.22, "band_gap_eV": 0.0, "states_at_fermi_level_per_eV_per_atom": 0.2, "unenhanced_sommerfeld_coefficient_mJ_per_K2_per_mol_of_atoms": 0.47, "density_g_per_cm3": 6.92, "volume_Å3_per_atom": 11.52, "magnetic_order": "none", "formation_energy_with_spin_orbit_eV_per_atom": -0.664, "band_gap_with_spin_orbit_eV": 0.0, "states_at_fermi_level_with_spin_orbit_per_eV_per_atom": 0.2, "dimensions_of_bonding": 3, "is_polar": false, "nearest_neighbours_Å": {"W–C": 2.19, "Nb–C": 2.22, "Sc–C": 2.3}, "neighbours": {"Sc1": "6 C (4 at 2.30 and 2 at 2.33 Å), 6 Sc (2 at 3.17 and 4 at 3.18 Å), 4 Nb at 3.21 Å and 2 W at 3.22 Å [ScC₆ octahedron, angles 86 to 94°]", "Sc2": "6 C (4 at 2.30 and 2 at 2.33 Å), 6 Sc (3 at 3.17 and 3 at 3.18 Å), 4 Nb (2 at 3.21 and 2 at 3.22 Å) and 2 W at 3.22 Å [ScC₆ octahedron, angles 85 to 94°]", "Nb": "6 C at 2.22 Å, 3 Nb (1 at 3.17 and 2 at 3.18 Å), 3 W (2 at 3.17 and 1 at 3.18 Å) and 6 Sc (4 at 3.21 and 2 at 3.22 Å) [NbC₆ octahedron]", "W": "6 C at 2.19 Å, 6 Nb (4 at 3.17 and 2 at 3.18 Å) and 6 Sc at 3.22 Å [WC₆ octahedron]", "C1": "1 W at 2.19 Å, 2 Nb at 2.22 Å and 3 Sc (2 at 2.30 and 1 at 2.33 Å)", "C2": "1 W at 2.19 Å, 2 Nb at 2.22 Å and 3 Sc (2 at 2.30 and 1 at 2.33 Å)"}, "lowest_mixture_of_other_formulas": [{"formula": "ScNbC2", "space_group": "R-3m", "share_of_atoms": 0.667, "formation_energy_eV_per_atom": -0.748, "structure_is_from": "OQMD"}, {"formula": "ScWC2", "space_group": "R-3m", "share_of_atoms": 0.333, "formation_energy_eV_per_atom": -0.476, "structure_is_from": "our own calculations"}], "energy_above_that_mixture_meV_per_atom": -11}, "structure": {"cell": {"a": 5.497, "b": 9.522, "c": 5.592, "beta": 109.12}, "sites": [["Sc", "2a", 0, 0, 0], ["Sc", "4g", 0, 0.3328, 0], ["Nb", "4h", 0, 0.1664, 0.5], ["W", "2d", 0, 0.5, 0.5], ["C", "4i", 0.2498, 0, 0.7336], ["C", "8j", 0.2419, 0.336, 0.7335]], "relaxed_in": "r²SCAN", "before_relaxation": {"source": "a calculated one from the Alexandria database", "space_group": "C2/m", "cell": {"a": 5.517, "b": 9.555, "c": 5.608, "beta": 109.09}, "sites": [["Sc", "2a", 0, 0, 0], ["Sc", "4g", 0, 0.3325, 0], ["Nb", "4h", 0, 0.1665, 0.5], ["W", "2d", 0, 0.5, 0.5], ["C", "4i", 0.2509, 0, 0.7349], ["C", "8j", 0.2424, 0.336, 0.7352]]}}, "notes_on_the_results": {"notes": ["Through its 6 C, each Sc shares edges with 6 Sc, 4 Nb and 2 W, and corners with 4 Nb and 2 W. Through its 6 C, Nb shares edges with 6 Sc, 3 Nb and 3 W, and corners with 6 Sc. Through its 6 C, W shares edges with 6 Sc and 6 Nb, and corners with 6 Sc.", "The formation energy is relative to hcp Sc (ferromagnetic in r²SCAN, unlike the real metal; the moments lower that metal by about 40 meV per Sc atom), bcc Nb, bcc W and graphite.", "No lower state came from starting with parallel spins."]}, "run_times": {"relaxation_and_ground_state": ["The learned potential PET-MAD, first guess at the structure, which DFT may not use (12 atoms): 20 s on 4 vCPUs (AMD EPYC).", "r²SCAN single point, 2 runs (12 atoms): 13 s (4×4×4 k-mesh, spin-polarised) and 14 s (252 k-points, light settings) on 4 vCPUs (AMD EPYC).", "r²SCAN single point, 3 runs (12 atoms): from 7 s (252 k-points, spin-polarised, light settings) to 12 s (9×9×9 k-mesh) on 16 vCPUs (AMD EPYC), summing to 26 s.", "r²SCAN relaxation, 2 runs (12 atoms): 12 s (256 k-points, 6 steps) and 18 s (9×9×9 k-mesh, 4 steps) on 16 vCPUs (AMD EPYC).", "r²SCAN single point with band energies (12 atoms, 288 k-points, bands at 452 k-points): 13 s on 16 vCPUs (AMD EPYC).", "r²SCAN single point with density of states (12 atoms, 135 k-points, 1,080-point k-mesh for the density of states): 11 s on 16 vCPUs (AMD EPYC).", "r²SCAN+SOC single point with density of states (12 atoms, 135 k-points, 1,080-point k-mesh for the density of states): 36 s on 16 vCPUs (AMD EPYC).", "Together these used 34 vCPU-minutes."]}}